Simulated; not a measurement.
{"formula": "Nb2Cr4Si5", "space_group": "Ibam", "property": "relaxed structure and formation energy", "method": {"name": "r²SCAN", "program": "dft", "known_error": "On magnetic metals in our tests, it missed measured formation enthalpies by 0.08 eV per atom and volumes by 2% on average. Its competing phases and elements may have used one too. Put on one zero, their energies agreed within 0.13 meV per atom in nine of ten, but about one magnetic run in fifty ended in another state."}, "notes": ["A learned potential took the relaxation's first steps, and DFT finished it. No distortion of lower symmetry was looked for, except any that an order of spins or orbitals brings, so the crystal may be unstable against one.", "The hull is built from a list of measured and predicted phases of these elements, in the same method. Most of those were relaxed by a learned potential and then loosely by DFT, which in a few left the potential's cell as it was.", "In our tests the cohesive energies of 22 transition metals missed by 0.4 eV per atom on average, and a compound carries its elements' errors in proportion.", "The states at the Fermi level are averaged over about 0.1 eV.", "A label such as Cr1 counts that element's sites, in the structure's order.", "The formation energy is relative to bcc Nb, antiferromagnetic bcc Cr and diamond Si.", "Our list of phases has no other structure of this formula, so none was compared.", "r²SCAN puts the magnetic metals Cr, Fe and Co too low in energy beside many of their compounds, so one that has been made can seem unstable, most of all where that element is among its competing phases. In our tests, the formation energies of CoSb, Co₂P, Zr₂Co, HfCo₂, FeGe, FeSi and Cr₃Si lay about 0.1 to 0.2 eV per atom above measured ones, but those of Pt's alloys with Cr or Fe (CrPt₃, FePt, FePt₃ and Fe₃Pt) lay about as far below.", "r²SCAN can give a metal moments that are too large, or that the real one lacks, and can choose the wrong order."], "caution": "Some of these results are doubtful; see the notes after them.", "values": {"formation_energy_eV_per_atom": -0.411, "energy_above_hull_meV_per_atom": 0, "cohesive_energy_eV_per_atom": 4.97, "band_gap_eV": 0.0, "states_at_fermi_level_per_eV_per_atom": 0.53, "unenhanced_sommerfeld_coefficient_mJ_per_K2_per_mol_of_atoms": 1.24, "density_g_per_cm3": 6.15, "volume_Å3_per_atom": 13.11, "magnetic_order": "antiferromagnetic", "kind_of_order_is_decided_in_this_method": true, "net_moment_μB_per_formula_unit": 0.0, "dimensions_of_bonding": 3, "is_polar": false, "nearest_neighbours_Å": {"Cr–Si": 2.34, "Si–Si": 2.34, "Nb–Si": 2.57}, "neighbours": {"Nb": "7 Si at 2.57 to 2.75 Å, 7 Cr at 2.93 to 3.19 Å and 2 Nb at 3.03 Å", "Cr1": "6 Si (2 at 2.43, 2 at 2.49 and 2 at 2.54 Å), 4 Cr (2 at 2.43 and 2 at 3.01 Å) and 4 Nb (2 at 3.04 and 2 at 3.19 Å)", "Cr2": "7 Si at 2.34 to 2.73 Å, 3 Nb (2 at 2.93 and 1 at 3.10 Å) and 4 Cr (2 at 3.01 and 2 at 3.11 Å)", "Si1": "2 Si at 2.43 Å, 4 Cr at 2.47 Å and 4 Nb at 2.71 Å", "Si2": "6 Cr (4 at 2.34 to 2.43 and 2 at 2.73 Å), 3 Si (1 at 2.34 and 2 at 2.70 Å) and 1 Nb at 2.57 Å", "Si3": "5 Cr (1 at 2.42, 2 at 2.49 and 2 at 2.54 Å), 4 Nb (1 at 2.64, 1 at 2.70 and 2 at 2.75 Å) and 2 Si at 2.78 Å"}, "lowest_mixture_of_other_formulas": [{"formula": "NbCrSi", "space_group": "Pnma", "share_of_atoms": 0.545, "formation_energy_eV_per_atom": -0.492, "structure_is_from": "our own calculations"}, {"formula": "CrSi2", "space_group": "I4/mmm", "share_of_atoms": 0.351, "formation_energy_eV_per_atom": -0.267, "structure_is_from": "the Materials Project"}, {"formula": "Cr5Si3", "space_group": "P6_3/mcm", "share_of_atoms": 0.104, "formation_energy_eV_per_atom": -0.216, "structure_is_by_analogy": true}], "energy_above_that_mixture_meV_per_atom": -26}, "structure": {"cell": {"a": 7.502, "b": 15.818, "c": 4.86}, "sites": [["Nb", "8j", 0.1211, 0.1423, 0], ["Cr", "8g", 0, 0.3085, 0.25], ["Cr", "8j", 0.2445, 0.4388, 0], ["Si", "4a", 0, 0, 0.25], ["Si", "8j", 0.0786, 0.564, 0], ["Si", "8j", 0.2065, 0.7876, 0]], "relaxed_in": "r²SCAN", "before_relaxation": {"source": "a calculated one from the Materials Project", "space_group": "Ibam", "cell": {"a": 7.503, "b": 15.767, "c": 4.859}, "sites": [["Nb", "8j", 0.1211, 0.141, 0], ["Cr", "8g", 0, 0.3087, 0.25], ["Cr", "8j", 0.2421, 0.4393, 0], ["Si", "4a", 0, 0, 0.25], ["Si", "8j", 0.0787, 0.5652, 0], ["Si", "8j", 0.2061, 0.7874, 0]]}}, "notes_on_the_results": {"notes": ["One compound that might be among its lowest competing phases, Nb₃Cr₈Si₈ (from the Materials Project, space group Pnma, with 76 atoms in its primitive cell), went uncalculated, so the energy above the hull may be too low.", "By learned potentials' estimate, a mixture with Nb₄Cr₇Si₈ (from the Materials Project, space group Pnma), which is not calculated here, lies about 4 meV per atom below the lowest calculated mixture of competing phases. The estimate rests on a structure that a learned potential relaxed, and DFT didn't.", "The CrSi₂ in the mixture lies 21 meV per atom below a measured form, which is in space group P6_422 (COD 1532201).", "The Cr₅Si₃ in the mixture lies 29 meV per atom below a measured form, which is in space group I4/mcm (COD 1527284).", "The relaxed crystal is itself among the listed phases, one from the Materials Project, and the Materials Project or the COD lists a sample in its space group.", "In its magnetic order, a distortion strains the crystal by up to 0.2% and shifts atoms by up to 0.04 Å, which is averaged out in the structure that is given."]}, "run_times": {"relaxation_and_ground_state": ["The learned potential PET-OMat, first guess at the structure, which DFT may not use (22 atoms): 10 s on 4 vCPUs (Intel Xeon).", "r²SCAN single point (22 atoms, 45 k-points, spin-polarised): 24 s on 4 vCPUs (AMD EPYC).", "r²SCAN single point, 32 runs: from 7 s (22 atoms, 160 k-points, light settings) to 1.9 min (22 atoms, 160 k-points, spin-polarised, light settings) on 16 vCPUs, summing to 22 min.", "r²SCAN relaxation, 15 runs (spin-polarised): from 22 s (22 atoms, 135 k-points, 5 steps) to 5.3 min (22 atoms, 320 k-points, 2 steps) on 16 vCPUs, summing to 27 min.", "r²SCAN single point, 30 runs (spin-polarised, light settings): from 45 s to 25 min (both of those: 22 atoms, 160 k-points) on 16 vCPUs, summing to 3.8 h.", "r²SCAN single point (44 atoms, 120 k-points, spin-polarised, light settings): 7.7 min on 32 vCPUs (AMD EPYC).", "r²SCAN single point with band energies (22 atoms, 320 k-points, bands at 469 k-points, spin-polarised): 4.4 min on 16 vCPUs (Intel Xeon).", "Together these used 79 vCPU-hours."]}}